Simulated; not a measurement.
{"material": "amorphous SiO₂/largely crystalline HfO₂ with an oxide layer of 50% U and 50% Zr", "family": "dipole layers between amorphous silica and largely crystalline hafnia", "design": {"dopant": "U", "codopant": "Zr", "share": 50}, "added_cations_1e14_per_cm2": {"U": 3.63, "Zr": 3.63}, "method": "Learned potentials made this structure. NEP89 quenched the two films, and PET-MAD relaxed them, and then, with every mass set to 25 u, melted the middle of the stack at 5000 K, held it at 3200 K for 4.5 ps, cooled it to 1400 K in 9 ps and then to 100 K, and relaxed it. r²SCAN at 500 eV (PAW, Γ point, dipole correction) then relaxed it for up to 12 steps, towards 0.12 eV/Å. Atoms tagged 0 stayed where the potentials put them, and those tagged 2 moved as one body. The undoped stacks' and crystalline oxides' values were calculated beforehand in the DFT code, with the same PAW files. A threshold shift is the vacuum step of a blank, which is the same stack with a layer of HfO₂, less this stack's.", "check_against_measurements": "This method missed its check: for six elements, differences between mean shifts were 0.32 V off, where 0.25 was allowed and predicting no change gives 0.44. That supports a large change's direction, and not its size. The other quantities are unchecked. No measured shift was compared for U. No measured shift was compared for Zr.", "limits": "There is no silicon channel, gate metal or fixed charge, and the layer was put at the interface by hand. The potentials have no explicit long-range electrostatics. PET-MAD's energies favour large dipoles more than r²SCAN's do, so it probably exaggerates differences between layers. The slab's free faces can set its gap. The melt's height is fixed by an assumed volume for each oxide, which the added thickness mostly repeats.", "note": "This is one small glass. Its step scatters from glass to glass by 0.6 to 1.2 V, depending on the layer, so only the mean of many is a prediction. A state's shares are as the DFT code divides it among the atoms, and another division would give other shares.", "zero_of_the_shifts": "The blank only adds HfO₂ to HfO₂, which should shift nothing, yet its vacuum step lies 0.26 ± 0.05 V from that of the stack with no layer, for an unknown cause. So the zero of these shifts is unsure by about that much, and those from the blank were mostly more negative than the measured ones. This layer's mean shift is negative from the blank and positive from the stack with no layer, so the calculation doesn't show which way it moves a threshold.", "threshold_shift_of_all_cells_V": {"mean": -0.184, "standard_error": 0.067, "cells": 123, "mean_from_the_stack_with_no_layer": 0.084}, "r2SCAN": {"vacuum_step_hafnia_less_silica_eV": -1.843, "slab_gap_eV": 1.773, "highest_filled_state_shares": {"Si": 0.01, "O": 0.84, "Hf": 0.0, "U": 0.13, "Zr": 0.01}, "lowest_empty_state_shares": {"Si": 0.0, "O": 0.11, "Hf": 0.0, "U": 0.89, "Zr": 0.0}, "threshold_shift_V": -0.299, "largest_force_left_eV_per_angstrom": 0.095, "dopants": {"U": {"effective_coordination_number": 5.19, "oxygen_bond_angstrom": 2.065, "share_of_its_oxygens_on_Si": 0.15, "share_of_its_oxygens_on_Hf": 0.5}, "Zr": {"effective_coordination_number": 5.6, "oxygen_bond_angstrom": 2.075, "share_of_its_oxygens_on_Si": 0.18, "share_of_its_oxygens_on_Hf": 0.68}}, "Si_O_Si_bridges": 41, "oxygens_on_one_Si": 14, "O_O_bonds": 0}, "structure_from_the_learned_potentials": {"cell_angstrom": [10.5, 10.5, 30.0], "elements": "Si Si O O O Si O Si Si O O Si O O Si O O O O O O Si O O Si Si Si Si O O O Si O O O O Si O Si O O O O O Si O O O Si O O Si O Si O O Si O O O Si O Si O O O O O Si O Si O Hf O Hf O O O O O O O O O Hf Hf Hf Hf O O O O O O O Hf Hf Hf O O O O O Hf Hf O O O O Hf O Hf O O O Hf O Hf Hf O Hf O O Hf O O O O Hf Hf Hf O Hf O O O O O Hf O Hf O O O O O O O O O O O O O O O U O Zr O Zr O Zr O O U Zr O O U O U", "tags": "1101001110111000010010110100001001100010000000110111110001011111001110111111111111212121212221121122212222212222121221221212122121211121211112221111111111111111111111111111", "positions_angstrom": [[8.817, 6.272, 12.013], [6.696, 8.172, 9.267], [6.332, 1.3, 5.232], [1.84, 6.414, 12.464], [5.314, 8.679, 8.439], [4.929, 1.329, 6.086], [4.736, 1.682, 11.96], [7.85, 3.722, 10.592], [9.378, 1.988, 12.712], [9.841, 3.925, 6.959], [6.32, 3.256, 10.753], [4.03, 7.255, 17.324], [0.818, 4.028, 11.548], [1.359, 10.039, 5.478], [8.41, 9.022, 7.426], [3.289, 8.158, 5.659], [5.456, 6.79, 6.455], [8.85, 2.64, 11.298], [3.045, 9.826, 7.671], [9.927, 9.384, 6.997], [2.828, 7.885, 16.42], [8.284, 3.799, 7.42], [2.661, 2.375, 10.441], [0.324, 1.338, 12.803], [10.483, 0.13, 6.124], [7.329, 0.034, 14.17], [7.74, 1.018, 6.006], [6.879, 6.454, 7.15], [4.402, 2.863, 6.166], [0.426, 1.409, 6.994], [8.339, 0.868, 13.226], [3.821, 6.833, 6.438], [3.861, 0.31, 5.395], [6.31, 3.284, 13.416], [2.911, 1.17, 15.336], [8.003, 7.577, 6.821], [0.567, 2.962, 7.385], [3.082, 6.84, 7.916], [1.542, 3.514, 10.158], [7.867, 2.301, 6.993], [8.279, 9.181, 9.018], [9.19, 0.723, 5.252], [6.716, 6.516, 8.769], [3.444, 5.372, 5.811], [4.472, 10.071, 8.445], [1.948, 3.514, 6.811], [7.584, 6.5, 15.308], [4.132, 0.138, 9.912], [2.856, 9.693, 6.041], [7.429, 5.152, 19.02], [4.964, 3.104, 15.769], [3.322, 5.744, 9.091], [6.422, 8.437, 10.793], [6.398, 2.814, 14.962], [8.104, 3.951, 9.012], [0.556, 2.949, 9.003], [3.469, 4.04, 6.761], [2.687, 0.246, 12.115], [7.447, 10.14, 6.788], [7.869, 10.425, 18.99], [5.409, 3.124, 12.077], [6.439, 9.655, 13.127], [0.577, 5.595, 11.935], [6.47, 1.183, 14.966], [3.98, 4.497, 8.266], [5.157, 0.792, 7.619], [1.986, 5.012, 9.664], [0.58, 2.646, 15.516], [3.512, 1.1, 11.066], [7.414, 4.981, 6.725], [6.551, 8.236, 12.39], [5.381, 7.269, 12.866], [7.51, 6.585, 20.574], [7.615, 3.611, 15.669], [4.152, 1.426, 16.98], [4.195, 4.864, 19.277], [0.482, 10.427, 18.96], [5.572, 0.239, 17.475], [5.898, 5.314, 21.036], [9.348, 3.253, 13.789], [2.643, 3.149, 17.303], [4.184, 9.766, 19.522], [2.399, 9.567, 24.76], [3.431, 7.378, 18.866], [2.396, 2.882, 23.234], [2.474, 3.796, 19.414], [5.896, 8.131, 23.24], [6.077, 9.372, 18.86], [4.147, 6.728, 22.754], [9.321, 7.81, 21.114], [9.398, 9.563, 24.764], [7.646, 9.25, 22.947], [2.396, 1.506, 24.706], [9.353, 5.343, 20.625], [7.729, 7.871, 18.981], [4.149, 0.217, 24.331], [3.261, 4.442, 15.751], [5.902, 3.868, 19.624], [2.397, 6.757, 24.709], [0.647, 9.25, 22.944], [0.65, 6.729, 22.753], [5.826, 7.819, 20.891], [0.647, 4.0, 22.941], [5.897, 2.883, 23.234], [7.648, 0.216, 24.332], [2.394, 4.315, 24.761], [7.645, 6.73, 22.753], [2.382, 5.32, 20.906], [4.146, 1.479, 22.75], [7.647, 5.466, 24.333], [0.649, 1.478, 22.748], [9.397, 2.882, 23.234], [5.869, 2.584, 21.159], [5.898, 4.311, 24.763], [0.841, 2.445, 19.049], [4.146, 5.466, 24.335], [7.648, 1.478, 22.75], [3.888, 6.128, 12.338], [0.648, 5.466, 24.332], [9.397, 6.753, 24.707], [0.62, 1.222, 20.669], [4.147, 4.001, 22.946], [2.293, 0.075, 20.835], [9.397, 8.132, 23.238], [2.412, 7.883, 21.107], [4.15, 9.253, 22.943], [9.397, 1.502, 24.703], [10.07, 6.466, 10.951], [2.398, 8.133, 23.237], [2.268, 9.189, 19.32], [0.648, 0.217, 24.33], [2.452, 2.602, 21.062], [4.105, 6.474, 20.642], [3.423, 5.897, 14.362], [5.896, 9.56, 24.768], [2.605, 0.325, 17.787], [9.398, 4.313, 24.761], [7.96, 9.488, 15.209], [4.215, 0.997, 20.671], [9.444, 0.067, 20.998], [0.702, 6.457, 20.629], [5.898, 1.501, 24.701], [7.648, 4.001, 22.944], [5.894, 6.752, 24.709], [9.482, 2.661, 20.978], [4.348, 2.27, 19.047], [1.745, 8.889, 13.906], [9.506, 8.852, 17.304], [10.275, 7.219, 15.306], [9.383, 5.385, 17.073], [8.031, 7.542, 12.576], [7.58, 2.683, 19.169], [6.046, 0.1, 20.739], [4.052, 6.398, 10.346], [9.544, 2.871, 17.405], [5.477, 7.962, 17.432], [9.658, 4.314, 15.444], [0.757, 4.971, 19.052], [1.741, 0.33, 13.848], [4.264, 4.24, 12.196], [7.718, 1.212, 20.604], [0.631, 7.86, 19.223], [9.393, 9.108, 19.479], [4.116, 5.684, 16.912], [1.276, 5.046, 15.486], [8.496, 7.707, 16.288], [1.731, 7.202, 14.853], [9.881, 5.638, 13.14], [7.856, 5.147, 11.4], [9.336, 3.992, 19.042], [0.438, 0.102, 15.739], [0.904, 1.391, 17.031]]}, "structure_after_r2SCAN": {"cell_angstrom": [10.5, 10.5, 30.0], "elements": "Si Si O O O Si O Si Si O O Si O O Si O O O O O O Si O O Si Si Si Si O O O Si O O O O Si O Si O O O O O Si O O O Si O O Si O Si O O Si O O O Si O Si O O O O O Si O Si O Hf O Hf O O O O O O O O O Hf Hf Hf Hf O O O O O O O Hf Hf Hf O O O O O Hf Hf O O O O Hf O Hf O O O Hf O Hf Hf O Hf O O Hf O O O O Hf Hf Hf O Hf O O O O O Hf O Hf O O O O O O O O O O O O O O O U O Zr O Zr O Zr O O U Zr O O U O U", "tags": "1101001110111000010010110100001001100010000000110111110001011111001110111111111111212121212221121122212222212222121221221212122121211121211112221111111111111111111111111111", "positions_angstrom": [[8.777, 6.148, 12.01], [6.696, 8.167, 9.254], [6.332, 1.3, 5.232], [1.788, 6.345, 12.441], [5.314, 8.679, 8.439], [4.929, 1.329, 6.086], [4.668, 1.583, 11.989], [7.802, 3.629, 10.561], [9.244, 1.837, 12.646], [9.841, 3.925, 6.959], [6.281, 3.126, 10.713], [3.922, 7.05, 17.23], [0.82, 3.931, 11.557], [1.359, 10.039, 5.478], [8.41, 9.022, 7.426], [3.289, 8.158, 5.659], [5.456, 6.79, 6.455], [8.791, 2.51, 11.228], [3.045, 9.826, 7.671], [9.927, 9.384, 6.997], [2.778, 7.709, 16.28], [8.284, 3.799, 7.42], [2.657, 2.315, 10.413], [0.183, 1.185, 12.768], [10.483, 0.13, 6.124], [7.199, -0.112, 14.118], [7.74, 1.018, 6.006], [6.879, 6.454, 7.15], [4.402, 2.863, 6.166], [0.426, 1.409, 6.994], [8.181, 0.738, 13.153], [3.821, 6.833, 6.438], [3.861, 0.31, 5.395], [6.222, 3.185, 13.396], [2.826, 1.048, 15.23], [8.003, 7.577, 6.821], [0.567, 2.962, 7.385], [3.082, 6.84, 7.916], [1.554, 3.471, 10.154], [7.867, 2.301, 6.993], [8.279, 9.181, 9.018], [9.19, 0.723, 5.252], [6.716, 6.516, 8.769], [3.444, 5.372, 5.811], [4.472, 10.071, 8.445], [1.948, 3.514, 6.811], [7.681, 6.234, 15.146], [4.133, 0.09, 9.922], [2.856, 9.693, 6.041], [7.36, 4.97, 18.929], [4.858, 2.945, 15.735], [3.315, 5.74, 9.086], [6.401, 8.368, 10.787], [6.284, 2.667, 14.922], [8.104, 3.951, 9.012], [0.556, 2.949, 9.003], [3.469, 4.04, 6.761], [2.588, 0.169, 12.057], [7.447, 10.14, 6.788], [7.731, 10.244, 18.916], [5.36, 3.018, 12.031], [6.286, 9.497, 13.118], [0.544, 5.496, 11.91], [6.344, 1.033, 14.927], [3.98, 4.497, 8.266], [5.157, 0.792, 7.619], [2.0, 4.985, 9.704], [0.476, 2.486, 15.38], [3.465, 1.029, 11.053], [7.414, 4.981, 6.725], [6.508, 8.094, 12.366], [5.395, 7.062, 12.853], [7.418, 6.403, 20.486], [7.513, 3.419, 15.656], [4.093, 1.211, 16.892], [4.085, 4.682, 19.199], [0.354, 10.3, 18.837], [5.451, -0.026, 17.387], [5.805, 5.138, 20.919], [9.181, 3.119, 13.709], [2.467, 2.939, 17.232], [4.071, 9.575, 19.459], [2.288, 9.387, 24.658], [3.292, 7.196, 18.756], [2.286, 2.703, 23.132], [2.349, 3.649, 19.34], [5.786, 7.952, 23.138], [5.959, 9.149, 18.816], [4.036, 6.548, 22.652], [9.226, 7.632, 21.01], [9.288, 9.383, 24.662], [7.536, 9.07, 22.845], [2.286, 1.327, 24.605], [9.25, 5.164, 20.552], [7.638, 7.676, 18.899], [4.038, 0.038, 24.23], [3.117, 4.241, 15.662], [5.799, 3.696, 19.515], [2.287, 6.577, 24.607], [0.537, 9.07, 22.842], [0.539, 6.549, 22.651], [5.715, 7.648, 20.765], [0.536, 3.82, 22.839], [5.786, 2.704, 23.132], [7.538, 0.036, 24.231], [2.284, 4.135, 24.659], [7.535, 6.55, 22.652], [2.267, 5.15, 20.812], [4.035, 1.299, 22.648], [7.537, 5.287, 24.231], [0.539, 1.298, 22.646], [9.287, 2.703, 23.132], [5.765, 2.411, 21.039], [5.788, 4.132, 24.661], [0.68, 2.322, 18.986], [4.036, 5.287, 24.233], [7.538, 1.299, 22.648], [3.853, 6.019, 12.291], [0.537, 5.286, 24.23], [9.287, 6.574, 24.605], [0.5, 1.042, 20.58], [4.037, 3.821, 22.844], [2.168, -0.096, 20.721], [9.287, 7.953, 23.136], [2.301, 7.706, 20.998], [4.04, 9.073, 22.841], [9.287, 1.323, 24.601], [10.013, 6.324, 10.928], [2.288, 7.953, 23.135], [2.159, 9.034, 19.199], [0.538, 0.038, 24.228], [2.36, 2.421, 20.948], [3.994, 6.306, 20.544], [3.321, 5.674, 14.298], [5.786, 9.381, 24.666], [2.517, 0.14, 17.68], [9.287, 4.133, 24.659], [7.86, 9.321, 15.123], [4.101, 0.822, 20.572], [9.334, -0.11, 20.904], [0.601, 6.316, 20.532], [5.788, 1.321, 24.599], [7.537, 3.821, 22.842], [5.784, 6.572, 24.607], [9.36, 2.493, 20.879], [4.276, 2.078, 18.918], [1.64, 8.754, 13.852], [9.343, 8.725, 17.233], [10.206, 7.142, 15.319], [9.295, 5.2, 17.023], [8.011, 7.445, 12.544], [7.508, 2.513, 19.057], [5.93, -0.081, 20.665], [4.051, 6.387, 10.342], [9.467, 2.71, 17.274], [5.389, 7.71, 17.374], [9.542, 4.133, 15.372], [0.638, 4.833, 18.969], [1.635, 0.201, 13.777], [4.221, 4.146, 12.084], [7.595, 1.032, 20.514], [0.52, 7.714, 19.116], [9.278, 8.948, 19.375], [3.953, 5.465, 16.849], [1.131, 4.891, 15.43], [8.404, 7.531, 16.195], [1.635, 7.041, 14.743], [9.86, 5.529, 13.138], [7.805, 5.01, 11.442], [9.236, 3.822, 18.966], [0.385, -0.052, 15.726], [0.817, 1.274, 16.971]]}, "run_times": ["melt and quench of 2 cells with the learned potential PET-MAD, 64 runs (172 atoms): 4,223 to 6,069 s each on 4 vCPUs (AMD EPYC).", "r²SCAN relaxation, 127 runs (172 atoms): 439 to 5,403 s each on 16 vCPUs (AMD EPYC, Intel Xeon).", "HSE06 single point, 4 runs (172 atoms): 706 to 1,193 s each on 16 vCPUs (AMD EPYC, Intel Xeon)."]}